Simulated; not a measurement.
{"reaction": "MoF4Cl → MoF4 + Cl", "what": "Loss of Cl from chlorotetrafluoromolybdenum as a radical, in the gas", "about": "Each species is calculated as one uncharged molecule in vacuum, in its lowest form found, whatever its form in a real solid, liquid or vapour. Molecules are chosen to fill series, and some have never been made.", "series": ["Loss of Cl from MF4Cl as a radical, in the gas", "Loss of X from MoF4X as a radical, in the gas", "Loss of Cl from MoClZ4 as a radical, in the gas", "Loss of Cl from MoClₙF₅₋ₙ as a radical, in the gas"], "method": {"program": "The DFT code, in Gaussian basis sets, with all electrons and scalar relativity (X2C).", "structures": "Shapes, conformers and spins were searched with the learned potential OrbMol-v2. The lowest few of each spin were then relaxed in PBE0-D3(BJ), which also gave the harmonic vibrations. That used x2c-TZVPPall on C and H, and the energies' basis on other atoms.", "energies": "Single points on those structures, each with a search for lower electronic states, in x2c-TZVPPall (quadruple zeta from K on) with added diffuse functions, and with no counterpoise correction. Open shells are unrestricted, and so is a singlet where that lowers it. Each species has the spin that is lowest in ωB97M-V, which is the main method. ωB97M(2) is a double hybrid. Its second-order term can fail badly for a partly filled d shell, above all in the first row.", "CCSD(T)": "On restricted Hartree–Fock orbitals, in x2c-TZVPPall, plus MP2's change on going to x2c-QZVPPall with added diffuse functions. Hf to Hg instead have cc-pwCVTZ-PP and cc-pwCVQZ-PP, with core potentials. The valence is correlated, with any shells just under it, and the rest is frozen. It isn't extrapolated to a complete basis.", "thermal_terms": "An ideal gas at 1 bar, of rigid rotors with PBE0-D3(BJ)'s unscaled harmonic vibrations. The entropy of modes under about 100 cm⁻¹ is damped by Grimme's formula. Only one conformer counts, so entropies and free energies of floppy molecules are rough. All the methods share these terms, and the spin–orbit shift.", "charges_and_bond_orders": "Intrinsic charges and spin populations come from the DFT code's own form of intrinsic atomic orbitals, and bond orders are Wiberg–Mayer indices in similar orbitals.", "spin_orbit_coupling": "Its shift is that of self-consistent two-component PBE0, in a triple-zeta basis with spin–orbit core potentials on heavy atoms. A light degenerate radical has its first-order lowering instead, and a free F, Cl or Br atom has its hydride's shift plus that lowering (an atom's from the DFT code's built-in PBE atom)."}, "check_against_measurements": "On 30 measured transition metals' bond enthalpies (nearly all to F, Cl or methyl, and none of them to Zr or Hf), ωB97M-V is off by a mean of 18 kJ/mol (4.8%), and passes the marks that were set beforehand. Its changes between like molecules are 23% off, and 47 of the 49 clear ones have the right sign. The other methods' mean errors are PBE0-D3(BJ) 3.7%, r²SCAN-D4 6.2%, ωB97M(2) 5.3%, CCSD(T) 3.8% on 25. CCSD(T)'s leaves out 1 case with a free Cu atom or opposed spins, withheld by a rule made after this check showed that such values can be far off.", "check_of_the_search": "Of 139 random reactions that were searched again, with 2.5 times the effort and other random starts, 0 of 263 species and 2 of 32 saddles came out over 4 kJ/mol lower. The largest fall in a barrier was 41 kJ/mol (13%). The reaction enthalpies moved by a mean of 0.1 kJ/mol (0.04%). That leaves out 1 whose repeat hadn't ended.", "products_less_reactants": {"enthalpy_at_298_K_kJ_per_mol": {"ωB97M-V": 254.3, "PBE0-D3(BJ)": 262.3, "r²SCAN-D4": 296.5, "ωB97M(2)": 265.6, "CCSD(T)": 253.4}, "agreement": "The 5 values agree on its sign. They span 43 kJ/mol, or 17% of ωB97M-V's.", "its_parts_kJ_per_mol": {"ωB97M-V electronic energy": 261.2, "spin–orbit shift": -3.5, "PBE0-D3(BJ) zero-point energy": -7.8, "heating to 298 K": 4.4}, "PBE0-D3(BJ)_entropy_at_298_K_J_per_mol_K": 140, "ωB97M-V_Gibbs_energy_at_1_bar_kJ_per_mol": {"298 K": 213, "500 K": 185, "700 K": 158}, "D3(BJ)_dispersion's_part_of_PBE0's_value_kJ_per_mol": 6.3}, "the_broken_bond_in_PBE0-D3(BJ)": {"ligand": "Cl", "distances_Å": {"Mo–Cl": 2.213}, "bond_order": 1.07, "relaxed_force_constant_N_per_m": 299, "ligand's_intrinsic_charge_e": -0.22, "ligand's_Bader_charge_e": -0.39, "electronic_energy_to_part_the_unrelaxed_fragments_kJ_per_mol": 349, "their_relaxation_afterwards_kJ_per_mol": {"the rest": -80, "the ligand": 0}}, "ceilings_on_the_rate": {"method": "A rough ceiling, as no path was searched: the equilibrium constant, times the rate at which the two products would rejoin if every collision of hard spheres 5 Å across did so, and at most kT/h. A barrier to rejoining, a change of spin or the need to line up makes the real rate lower, perhaps by powers of ten. It's the forward rate alone, in the high-pressure limit, so a small molecule at a reactor's pressure can be far slower, and a surface far faster. The rates aren't checked against measurements, and an error of 10 kJ/mol changes one 8-fold at 300 °C. The methods share their entropies, whose error can be tenfold too, and isn't in the spread.", "200 °C": {"log10_of_the_rate_per_s": {"ωB97M-V": -11.0, "PBE0-D3(BJ)": -11.9, "r²SCAN-D4": -15.7, "ωB97M(2)": -12.3, "CCSD(T)": -10.9}, "spread_across_methods_in_powers_of_ten": 4.8, "in_ωB97M-V": {"set_by": "the products' parting", "ΔH_kJ_per_mol": 255, "log10_of_the_prefactor_of_exp(−ΔH/RT)_per_s": 17.1}}, "300 °C": {"log10_of_the_rate_per_s": {"ωB97M-V": -6.2, "PBE0-D3(BJ)": -6.9, "r²SCAN-D4": -10.0, "ωB97M(2)": -7.2, "CCSD(T)": -6.1}, "spread_across_methods_in_powers_of_ten": 3.9, "in_ωB97M-V": {"set_by": "the products' parting", "ΔH_kJ_per_mol": 255, "log10_of_the_prefactor_of_exp(−ΔH/RT)_per_s": 17.0}}, "400 °C": {"log10_of_the_rate_per_s": {"ωB97M-V": -2.8, "PBE0-D3(BJ)": -3.4, "r²SCAN-D4": -6.1, "ωB97M(2)": -3.7, "CCSD(T)": -2.7}, "spread_across_methods_in_powers_of_ten": 3.3, "in_ωB97M-V": {"set_by": "the products' parting", "ΔH_kJ_per_mol": 255, "log10_of_the_prefactor_of_exp(−ΔH/RT)_per_s": 17.0}}}, "species": [{"species": "MoF4Cl", "name": "chlorotetrafluoromolybdenum", "formula": "ClF4Mo", "spin": "doublet", "⟨S²⟩_in_ωB97M-V": 0.753, "starts_relaxed": {"by the learned potential": 16, "by DFT, until clearly higher": 6}, "in_PBE0-D3(BJ)": {"bonds_to_the_centre": [{"ligand": "F", "count": 2, "distances_Å": {"Mo–F": 1.797}, "bond_order": 0.88, "relaxed_force_constant_N_per_m": 490, "ligand's_intrinsic_charge_e": -0.38}, {"ligand": "F", "count": 2, "distances_Å": {"Mo–F": 1.867}, "bond_order": 0.75, "relaxed_force_constant_N_per_m": 422, "ligand's_intrinsic_charge_e": -0.48}, {"ligand": "Cl", "count": 1, "distances_Å": {"Mo–Cl": 2.213}, "bond_order": 1.07, "relaxed_force_constant_N_per_m": 299, "ligand's_intrinsic_charge_e": -0.22}], "angles_degrees": {"Cl–Mo–F": [91, 92, 114], "F–Mo–F": [89, 90, 132, 177]}, "centre's_charge_e": {"intrinsic": 1.95, "Bader": 2.73}, "centre's_intrinsic_spin_population": 0.84, "dipole_moment_D": 0.16, "highest_filled_level_eV": -7.96, "orbital_gap_eV": 3.33, "zero_point_energy_kJ_per_mol": 27.7, "entropy_at_298_K_J_per_mol_K": 368, "strongest_harmonic_infrared_bands_[cm⁻¹,km/mol]": [[172, 21], [269, 10], [456, 60], [692, 315], [740, 334]], "atoms_Å": "Mo 0.000 0.000 0.000; F -1.321 -0.732 -0.973; F 1.249 -0.847 -1.098; F 0.916 1.537 -0.171; F -1.278 0.894 1.025; Cl 0.617 -1.218 1.742"}}, {"species": "MoF4", "name": "molybdenum tetrafluoride", "formula": "F4Mo", "spin": "triplet", "⟨S²⟩_in_ωB97M-V": 2.005, "spins_tried": ["singlet", "triplet"], "electronic_energies_of_other_low_spins_over_this_one_kJ_per_mol": {"broken-symmetry singlet (a mixture of spins, with ⟨S²⟩ = 0.99 in ωB97M-V)": {"ωB97M-V": 34.7, "PBE0-D3(BJ)": 40.0, "r²SCAN-D4": 45.6, "ωB97M(2)": 36.7}}, "starts_relaxed": {"by the learned potential": 34, "by DFT, until clearly higher": 10}, "in_PBE0-D3(BJ)": {"bonds_to_the_centre": [{"ligand": "F", "count": 4, "distances_Å": {"Mo–F": 1.848}, "bond_order": 0.82, "relaxed_force_constant_N_per_m": 440, "ligand's_intrinsic_charge_e": -0.48}], "angles_degrees": {"F–Mo–F": [109, 110]}, "centre's_charge_e": {"intrinsic": 1.93, "Bader": 2.48}, "centre's_intrinsic_spin_population": 1.72, "dipole_moment_D": 0.02, "highest_filled_level_eV": -7.46, "orbital_gap_eV": 4.89, "zero_point_energy_kJ_per_mol": 19.9, "entropy_at_298_K_J_per_mol_K": 343, "strongest_harmonic_infrared_bands_[cm⁻¹,km/mol]": [[101, 99], [685, 581]], "atoms_Å": "Mo 0.000 0.000 0.000; F 0.340 -1.694 -0.655; F -1.807 0.170 0.346; F 0.509 1.256 -1.256; F 0.954 0.265 1.561"}}, {"species": "Cl", "name": "chlorine atom", "formula": "Cl", "smiles": "[Cl]", "spin": "doublet", "⟨S²⟩_in_ωB97M-V": 0.752}], "run_times": ["search over shapes, conformers and spins, with the learned potential OrbMol-v2, 2 runs (5 to 6 atoms): 19 to 20 s each on 4 vCPUs (AMD EPYC).", "PBE0-D3(BJ) relaxations and vibrations, in the DFT code, 3 runs (1 to 6 atoms): 5 to 984 s each on 4 vCPUs (AMD EPYC, Intel Xeon).", "single points in four functionals, with PBE0's charges and bond orders, in the DFT code, 4 runs (1 to 6 atoms): 7 to 108 s each on 4 vCPUs (AMD EPYC, Intel Xeon).", "PBE0 single points without and with spin–orbit coupling, in the DFT code, 3 runs (2 to 6 atoms): 3 to 48 s each on 4 vCPUs (AMD EPYC).", "CCSD(T) in a triple-zeta basis, and MP2 in a quadruple-zeta one, in the DFT code, 2 runs (5 to 6 atoms): 154 to 562 s each on 8 vCPUs (AMD EPYC).", "CCSD(T) in a triple-zeta basis, and MP2 in a quadruple-zeta one, in the DFT code (1 atoms): 4 s on 4 vCPUs (AMD EPYC).", "PBE0-D3(BJ) single points of the two unrelaxed fragments, in the DFT code (5 atoms): 11 s on 4 vCPUs (AMD EPYC)."]}